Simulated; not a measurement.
{"material": "amorphous SiO₂/largely crystalline HfO₂ with an oxide layer of 75% Y and 25% Sr", "family": "dipole layers between amorphous silica and largely crystalline hafnia", "design": {"dopant": "Sr", "codopant": "Y", "share": 75}, "added_cations_1e14_per_cm2": {"Sr": 1.81, "Y": 5.44}, "method": "Learned potentials made this structure. NEP89 quenched the two films, and PET-MAD relaxed them, and then, with every mass set to 25 u, melted the middle of the stack at 5000 K, held it at 3200 K for 4.5 ps, cooled it to 1400 K in 9 ps and then to 100 K, and relaxed it. r²SCAN at 500 eV (PAW, Γ point, dipole correction) then relaxed it for up to 12 steps, towards 0.12 eV/Å. Atoms tagged 0 stayed where the potentials put them, and those tagged 2 moved as one body. The undoped stacks' and crystalline oxides' values were calculated beforehand in the DFT code, with the same PAW files. A threshold shift is the vacuum step of a blank, which is the same stack with a layer of HfO₂, less this stack's.", "check_against_measurements": "This method missed its check: for six elements, differences between mean shifts were 0.32 V off, where 0.25 was allowed and predicting no change gives 0.44. That supports a large change's direction, and not its size. The other quantities are unchecked. Measured with Sr alone, in other stacks: the most negative of five caps of unknown dose (Kirsch et al., Applied Physics Letters, 2008), whose shifts were 0.25 to 0.6 V in size (Sivasubramani et al., VLSI Symposium 2007). Measured with Y alone, in other stacks: −0.14 V for 0.1 nm of its oxide, and −0.22 V for 0.7 nm (Zheng et al., IEEE Transactions on Electron Devices, 2022).", "limits": "There is no silicon channel, gate metal or fixed charge, and the layer was put at the interface by hand. The potentials have no explicit long-range electrostatics. PET-MAD's energies favour large dipoles more than r²SCAN's do, so it probably exaggerates differences between layers. The slab's free faces can set its gap. The melt's height is fixed by an assumed volume for each oxide, which the added thickness mostly repeats.", "note": "This is one small glass. Its step scatters from glass to glass by 0.6 to 1.2 V, depending on the layer, so only the mean of many is a prediction. A state's shares are as the DFT code divides it among the atoms, and another division would give other shares.", "zero_of_the_shifts": "The blank only adds HfO₂ to HfO₂, which should shift nothing, yet its vacuum step lies 0.26 ± 0.05 V from that of the stack with no layer, for an unknown cause. So the zero of these shifts is unsure by about that much, and those from the blank were mostly more negative than the measured ones.", "threshold_shift_of_all_cells_V": {"mean": -0.587, "standard_error": 0.08, "cells": 128, "mean_from_the_stack_with_no_layer": -0.322}, "r2SCAN": {"vacuum_step_hafnia_less_silica_eV": -0.138, "slab_gap_eV": 4.154, "highest_filled_state_shares": {"Si": 0.0, "O": 0.95, "Hf": 0.04, "Y": 0.01, "Sr": 0.0}, "lowest_empty_state_shares": {"Si": 0.29, "O": 0.67, "Hf": 0.01, "Y": 0.01, "Sr": 0.03}, "threshold_shift_V": -1.103, "largest_force_left_eV_per_angstrom": 0.156, "dopants": {"Sr": {"effective_coordination_number": 4.46, "oxygen_bond_angstrom": 2.517, "share_of_its_oxygens_on_Si": 0.89, "share_of_its_oxygens_on_Hf": 0.11}, "Y": {"effective_coordination_number": 5.17, "oxygen_bond_angstrom": 2.265, "share_of_its_oxygens_on_Si": 0.57, "share_of_its_oxygens_on_Hf": 0.54}}, "Si_O_Si_bridges": 39, "oxygens_on_one_Si": 18, "O_O_bonds": 0}, "structure_from_the_learned_potentials": {"cell_angstrom": [10.5, 10.5, 29.0], "elements": "Si Si O O O O Si Si O Si Si Si O O Si O O O O O Si Si Si O Si Si O O Si Si O Si O O O O O Si Si O O O O O O O O O O O Si O Si O O O Si O O O Si O O O O O O O O Si Si O O O O O Hf Hf Hf O O O Hf O O O O O Hf O Hf O Hf O O O O Hf O O Hf O Hf Hf Hf O O Hf Hf O Hf O O O O O Hf O O O O O Hf Hf Hf O Hf O Hf O O O O O O Hf O O O O O Hf O Hf O Y Y Y O Y O O O O O O O O Sr Sr O Y Y", "tags": "1110111010001000001010101001111100010000111001100100101001011110011001011121111112121222212121211222122211121122221211122121211222111122222211211111111111111111111", "positions_angstrom": [[4.563, 0.283, 17.14], [8.233, 0.987, 9.069], [1.695, 6.06, 9.703], [2.651, 1.291, 7.093], [7.726, 9.288, 12.566], [10.052, 9.427, 11.592], [2.867, 6.569, 10.859], [8.625, 1.405, 5.984], [1.33, 5.059, 14.39], [2.862, 2.906, 7.024], [1.826, 6.92, 8.376], [10.411, 3.842, 5.934], [2.135, 6.341, 12.214], [6.499, 3.457, 7.257], [7.624, 4.631, 7.301], [4.256, 3.054, 6.102], [7.015, 5.874, 6.477], [8.949, 10.359, 5.561], [3.271, 8.126, 10.498], [7.37, 8.236, 5.435], [0.259, 0.228, 10.873], [3.783, 0.12, 7.131], [3.895, 3.977, 9.962], [3.461, 9.398, 6.1], [8.638, 8.476, 11.564], [7.291, 8.768, 8.642], [8.755, 1.414, 7.627], [1.098, 9.404, 20.166], [1.715, 10.322, 14.672], [7.107, 3.808, 10.014], [0.415, 1.369, 11.957], [2.835, 5.095, 15.073], [2.096, 7.242, 5.23], [6.136, 8.044, 7.752], [7.091, 1.838, 5.498], [4.21, 5.769, 14.536], [9.135, 4.276, 6.847], [0.604, 6.722, 5.718], [6.324, 7.329, 6.288], [3.176, 3.6, 8.482], [8.73, 4.535, 13.998], [8.941, 9.801, 15.5], [7.694, 2.329, 9.78], [7.843, 4.937, 8.865], [9.776, 2.42, 5.352], [7.894, 8.149, 10.068], [1.467, 8.477, 8.731], [1.421, 3.504, 6.517], [3.222, 7.095, 7.553], [5.369, 2.291, 14.714], [3.409, 7.758, 6.075], [8.639, 8.682, 7.682], [8.822, 3.75, 12.591], [4.869, 7.239, 5.566], [2.94, 0.901, 14.238], [10.0, 7.893, 5.453], [8.78, 8.806, 6.034], [1.757, 10.431, 10.308], [7.026, 10.352, 8.89], [3.02, 3.435, 14.812], [3.859, 2.032, 15.055], [4.04, 5.588, 10.325], [3.053, 3.294, 11.138], [5.224, 0.85, 6.906], [3.758, 9.966, 8.592], [0.758, 7.655, 18.184], [5.513, 3.652, 9.906], [0.204, 5.249, 5.097], [0.657, 6.54, 7.335], [2.612, 9.299, 9.555], [5.748, 2.313, 6.385], [9.602, 0.526, 9.767], [8.716, 4.504, 17.855], [6.204, 2.446, 20.213], [7.897, 2.464, 23.898], [0.389, 0.79, 14.486], [7.381, 5.903, 18.576], [4.756, 4.1, 19.687], [4.886, 7.584, 19.758], [5.84, 7.19, 18.063], [8.559, 7.539, 18.014], [2.648, 5.968, 23.891], [9.916, 7.739, 19.758], [10.339, 2.467, 23.84], [8.866, 0.626, 18.029], [7.899, 5.962, 23.892], [2.641, 9.468, 23.895], [10.293, 7.719, 21.884], [9.044, 7.716, 23.47], [0.896, 0.724, 18.345], [6.457, 9.464, 22.37], [6.112, 4.27, 18.199], [9.045, 0.713, 23.472], [0.928, 5.993, 20.235], [7.57, 4.21, 22.081], [0.783, 4.47, 18.173], [8.936, 2.538, 19.775], [3.791, 0.715, 23.47], [5.043, 0.714, 21.886], [7.572, 0.711, 22.084], [1.987, 2.677, 18.33], [5.044, 7.713, 21.883], [3.791, 7.716, 23.467], [3.794, 4.216, 23.472], [9.897, 0.676, 19.778], [5.767, 9.416, 20.218], [8.284, 2.262, 12.779], [1.208, 5.968, 22.364], [8.469, 7.923, 16.065], [6.197, 5.972, 20.264], [6.457, 5.962, 22.369], [7.571, 7.715, 22.082], [5.043, 4.214, 21.887], [10.295, 0.715, 21.884], [9.0, 9.438, 20.099], [10.34, 5.968, 23.837], [2.203, 6.007, 18.556], [3.674, 5.907, 19.998], [3.29, 4.226, 18.231], [2.321, 7.719, 22.076], [2.322, 0.718, 22.079], [3.692, 10.376, 18.501], [6.456, 2.461, 22.37], [10.163, 0.925, 16.504], [1.205, 9.468, 22.365], [0.981, 2.66, 20.131], [5.064, 0.818, 19.832], [10.335, 9.468, 23.84], [1.208, 2.467, 22.367], [2.646, 2.468, 23.896], [7.718, 4.412, 11.406], [4.718, 9.561, 16.152], [8.836, 5.966, 20.042], [10.282, 4.052, 11.918], [5.082, 9.464, 23.838], [9.044, 4.212, 23.468], [5.088, 2.464, 23.844], [5.09, 5.968, 23.843], [7.893, 9.464, 23.903], [2.322, 4.217, 22.081], [0.921, 2.564, 16.566], [10.005, 4.271, 19.758], [10.294, 4.213, 21.882], [1.879, 9.34, 18.271], [3.67, 2.28, 19.675], [8.936, 0.386, 13.474], [7.582, 2.454, 17.974], [0.564, 7.071, 13.578], [9.325, 7.095, 12.055], [4.726, 7.383, 16.183], [3.327, 7.841, 18.372], [2.672, 5.981, 16.449], [1.635, 8.946, 13.87], [8.844, 2.39, 16.048], [9.856, 6.744, 15.418], [5.876, 0.912, 17.886], [3.662, 1.583, 16.638], [1.598, 9.969, 16.288], [6.294, 4.476, 14.363], [9.768, 5.709, 10.216], [6.818, 6.948, 15.575], [10.031, 4.332, 15.993], [1.606, 3.05, 12.687]]}, "structure_after_r2SCAN": {"cell_angstrom": [10.5, 10.5, 29.0], "elements": "Si Si O O O O Si Si O Si Si Si O O Si O O O O O Si Si Si O Si Si O O Si Si O Si O O O O O Si Si O O O O O O O O O O O Si O Si O O O Si O O O Si O O O O O O O O Si Si O O O O O Hf Hf Hf O O O Hf O O O O O Hf O Hf O Hf O O O O Hf O O Hf O Hf Hf Hf O O Hf Hf O Hf O O O O O Hf O O O O O Hf Hf Hf O Hf O Hf O O O O O O Hf O O O O O Hf O Hf O Y Y Y O Y O O O O O O O O Sr Sr O Y Y", "tags": "1110111010001000001010101001111100010000111001100100101001011110011001011121111112121222212121211222122211121122221211122121211222111122222211211111111111111111111", "positions_angstrom": [[4.163, -0.017, 17.053], [8.199, 1.014, 9.074], [1.624, 6.058, 9.687], [2.651, 1.291, 7.093], [7.74, 9.455, 12.429], [10.12, 9.167, 11.23], [2.721, 6.566, 10.901], [8.625, 1.405, 5.984], [1.048, 4.776, 14.323], [2.862, 2.906, 7.024], [1.826, 6.92, 8.376], [10.411, 3.842, 5.934], [1.898, 6.278, 12.195], [6.499, 3.457, 7.257], [7.624, 4.631, 7.301], [4.256, 3.054, 6.102], [7.015, 5.874, 6.477], [8.949, 10.359, 5.561], [3.149, 8.12, 10.536], [7.37, 8.236, 5.435], [0.207, 0.151, 10.866], [3.783, 0.12, 7.131], [3.826, 3.99, 9.981], [3.461, 9.398, 6.1], [8.622, 8.514, 11.52], [7.291, 8.768, 8.642], [8.755, 1.414, 7.627], [0.644, 9.106, 20.089], [1.2, 10.112, 14.565], [7.03, 3.835, 9.973], [0.428, 1.255, 11.972], [2.527, 4.837, 15.035], [2.096, 7.242, 5.23], [6.136, 8.044, 7.752], [7.091, 1.838, 5.498], [3.875, 5.529, 14.455], [9.135, 4.276, 6.847], [0.604, 6.722, 5.718], [6.324, 7.329, 6.288], [3.176, 3.6, 8.482], [8.429, 4.349, 13.975], [8.435, 9.468, 15.607], [7.586, 2.36, 9.705], [7.843, 4.937, 8.865], [9.776, 2.42, 5.352], [7.831, 8.108, 10.053], [1.473, 8.484, 8.671], [1.421, 3.504, 6.517], [3.222, 7.095, 7.553], [5.013, 1.863, 14.493], [3.409, 7.758, 6.075], [8.639, 8.682, 7.682], [8.614, 3.667, 12.525], [4.869, 7.239, 5.566], [2.414, 0.72, 14.177], [10.0, 7.893, 5.453], [8.78, 8.806, 6.034], [1.713, 10.469, 10.225], [7.026, 10.352, 8.89], [2.795, 3.201, 14.793], [3.499, 1.718, 14.943], [3.922, 5.59, 10.411], [2.997, 3.251, 11.124], [5.224, 0.85, 6.906], [3.758, 9.966, 8.592], [0.312, 7.376, 18.092], [5.44, 3.717, 9.876], [0.204, 5.249, 5.097], [0.657, 6.54, 7.335], [2.575, 9.312, 9.542], [5.748, 2.313, 6.385], [9.542, 0.622, 9.828], [8.252, 4.172, 17.719], [5.73, 2.135, 20.129], [7.408, 2.156, 23.825], [-0.229, 0.416, 14.397], [6.92, 5.574, 18.494], [4.294, 3.793, 19.62], [4.44, 7.274, 19.69], [5.395, 6.879, 17.985], [8.118, 7.197, 17.96], [2.158, 5.661, 23.819], [9.462, 7.424, 19.678], [9.85, 2.159, 23.768], [8.447, 0.386, 17.97], [7.41, 5.655, 23.82], [2.152, 9.16, 23.823], [9.804, 7.412, 21.811], [8.555, 7.408, 23.398], [0.473, 0.436, 18.311], [5.968, 9.156, 22.298], [5.645, 3.951, 18.124], [8.556, 0.405, 23.4], [0.462, 5.702, 20.154], [7.081, 3.903, 22.008], [0.334, 4.179, 18.095], [8.47, 2.255, 19.718], [3.302, 0.407, 23.398], [4.554, 0.406, 21.813], [7.083, 0.404, 22.012], [1.529, 2.386, 18.281], [4.555, 7.405, 21.811], [3.302, 7.409, 23.395], [3.304, 3.908, 23.4], [9.45, 0.376, 19.724], [5.291, 9.107, 20.142], [8.052, 2.179, 12.607], [0.718, 5.661, 22.292], [8.096, 7.558, 16.024], [5.734, 5.652, 20.182], [5.968, 5.655, 22.297], [7.082, 7.407, 22.01], [4.554, 3.906, 21.815], [9.806, 0.407, 21.812], [8.553, 9.134, 19.988], [9.851, 5.66, 23.765], [1.764, 5.717, 18.496], [3.219, 5.6, 19.926], [2.83, 3.924, 18.173], [1.832, 7.412, 22.004], [1.833, 0.41, 22.006], [3.25, 10.09, 18.38], [5.967, 2.153, 22.298], [9.776, 0.583, 16.474], [0.716, 9.161, 22.293], [0.516, 2.369, 20.065], [4.597, 0.511, 19.761], [9.846, 9.161, 23.767], [0.719, 2.16, 22.295], [2.157, 2.16, 23.824], [7.58, 4.427, 11.381], [4.333, 9.282, 16.038], [8.368, 5.637, 19.959], [10.088, 3.996, 11.906], [4.593, 9.156, 23.766], [8.555, 3.905, 23.395], [4.599, 2.156, 23.772], [4.601, 5.66, 23.771], [7.404, 9.156, 23.831], [1.833, 3.909, 22.008], [0.464, 2.262, 16.488], [9.546, 3.969, 19.693], [9.805, 3.906, 21.81], [1.43, 9.047, 18.203], [3.198, 1.964, 19.591], [8.019, 0.487, 13.906], [7.134, 2.15, 17.913], [0.274, 6.843, 13.617], [9.097, 7.096, 12.149], [4.367, 7.108, 16.084], [2.869, 7.571, 18.365], [2.348, 5.723, 16.4], [1.292, 8.718, 13.82], [8.342, 1.968, 15.823], [9.554, 6.434, 15.436], [5.464, 0.592, 17.822], [3.324, 1.304, 16.525], [1.108, 9.769, 16.207], [5.946, 4.206, 14.224], [9.692, 5.781, 10.281], [6.45, 6.578, 15.507], [9.624, 4.033, 15.921], [1.448, 2.975, 12.593]]}, "run_times": ["melt and quench of 2 cells with the learned potential PET-MAD, 64 runs (163 atoms): 2,223 to 6,086 s each on 4 vCPUs (AMD EPYC, Intel Xeon).", "r²SCAN relaxation, 128 runs (163 atoms): 107 to 1,267 s each on 16 vCPUs (AMD EPYC, Intel Xeon).", "HSE06 single point, 4 runs (163 atoms): 440 to 743 s each on 16 vCPUs (AMD EPYC)."]}